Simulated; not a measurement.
{"formula": "Bi2P4O13", "space_group": "C2/c", "property": "infrared spectrum", "method": {"name": "r²SCAN, from the harmonic vibrations at Γ and the Born charges", "program": "dft", "known_error": "In our tests of r²SCAN on 200 measured infrared and Raman lines of 41 crystals, half of the frequencies were within 1.6% and nine in ten within 7%, soft ones worst, but no intensity was compared with a measurement."}, "notes": ["By symmetry, the optical modes are 28Ag + 29Bg, seen in Raman spectra alone; and 27Au + 27Bu, seen in infrared spectra alone.", "Only a few kinds of bond are examined in naming a mode's motion, so it may also stretch others.", "The lines are at their harmonic, transverse frequencies. Stability away from Γ wasn't calculated. Intensities are areas, averaged over directions and for a mole of the formula as it's written. A relative one has the largest as 100, and is null where symmetry forbids the line. Brackets give the direction of the field that is absorbed. Only the main shares of the kinetic energy are given.", "The values leave out spin–orbit coupling.", "The remaining notes are on the crystal's structure and ground state.", "With spin–orbit coupling a gap in r²SCAN is usually too narrow, so it needn't be nearer the real one than the gap without."], "structure": {"cell": {"a": 12.035, "b": 6.906, "c": 13.291, "beta": 106.4}, "sites": [["Bi", "8f", 0.1963, -0.0003, 0.0597], ["P", "8f", 0.0105, 0.3569, 0.3632], ["P", "8f", 0.2303, 0.4942, 0.1592], ["O", "4e", 0, 0.267, 0.25], ["O", "8f", 0.0018, 0.1941, 0.4343], ["O", "8f", 0.0966, 0.4994, 0.1569], ["O", "8f", 0.112, 0.4926, 0.3935], ["O", "8f", 0.1999, 0.0061, 0.7272], ["O", "8f", 0.2476, 0.1802, 0.9025], ["O", "8f", 0.249, 0.3276, 0.5988]], "relaxed_in": "r²SCAN", "starting_structure": "a measured one from the Crystallography Open Database"}, "values": {"infrared_active_lines": 54, "strongest_line_cm-1": 1137, "its_intensity_km_per_mol": 4026, "total_intensity_km_per_mol": 18376, "highest_polar_longitudinal_frequency_cm-1": 1262, "lines": [{"frequency_cm-1": 52, "symmetry": "Bu (⊥ b)", "relative_intensity": 0, "raman_active": false, "kinetic_energy": "O 54%, Bi 42%"}, {"frequency_cm-1": 56, "symmetry": "Bu (⊥ b)", "relative_intensity": 0, "raman_active": false, "kinetic_energy": "O 55%, Bi 38%"}, {"frequency_cm-1": 56, "symmetry": "Au (∥ b)", "relative_intensity": 0, "raman_active": false, "kinetic_energy": "Bi 76%, O 16%"}, {"frequency_cm-1": 57, "symmetry": "Bg", "relative_intensity": null, "raman_active": true, "kinetic_energy": "Bi 48%, O 36%, P 16%"}, {"frequency_cm-1": 69, "symmetry": "Ag", "relative_intensity": null, "raman_active": true, "kinetic_energy": "Bi 50%, O 30%, P 19%"}, {"frequency_cm-1": 72, "symmetry": "Bg", "relative_intensity": null, "raman_active": true, "kinetic_energy": "O 49%, Bi 47%"}, {"frequency_cm-1": 79, "symmetry": "Ag", "relative_intensity": null, "raman_active": true, "kinetic_energy": "Bi 94%"}, {"frequency_cm-1": 80, "symmetry": "Bg", "relative_intensity": null, "raman_active": true, "kinetic_energy": "O 56%, P 25%, Bi 19%"}, {"frequency_cm-1": 88, "symmetry": "Bg", "relative_intensity": null, "raman_active": true, "kinetic_energy": "Bi 71%, O 23%"}, {"frequency_cm-1": 90, "symmetry": "Au (∥ b)", "relative_intensity": 5, "raman_active": false, "kinetic_energy": "O 52%, Bi 29%, P 19%"}, {"frequency_cm-1": 91, "symmetry": "Ag", "relative_intensity": null, "raman_active": true, "kinetic_energy": "Bi 73%, O 20%"}, {"frequency_cm-1": 95, "symmetry": "Bg", "relative_intensity": null, "raman_active": true, "kinetic_energy": "O 47%, Bi 39%"}, {"frequency_cm-1": 97, "symmetry": "Bu (⊥ b)", "relative_intensity": 0, "raman_active": false, "kinetic_energy": "O 58%, Bi 23%, P 19%"}, {"frequency_cm-1": 103, "symmetry": "Ag", "relative_intensity": null, "raman_active": true, "kinetic_energy": "O 44%, Bi 39%, P 16%"}, {"frequency_cm-1": 113, "symmetry": "Bg", "relative_intensity": null, "raman_active": true, "kinetic_energy": "O 66%, Bi 25%"}, {"frequency_cm-1": 119, "symmetry": "Bu (⊥ b)", "relative_intensity": 7, "raman_active": false, "kinetic_energy": "O 54%, Bi 28%, P 19%"}, {"frequency_cm-1": 120, "symmetry": "Au (∥ b)", "relative_intensity": 2, "raman_active": false, "kinetic_energy": "O 55%, Bi 32%"}, {"frequency_cm-1": 127, "symmetry": "Bu (⊥ b)", "relative_intensity": 4, "raman_active": false, "kinetic_energy": "O 72%, Bi 16%", "motion": "bends P₄O₁₃ groups"}, {"frequency_cm-1": 129, "symmetry": "Ag", "relative_intensity": null, "raman_active": true, "kinetic_energy": "O 69%, P 18%"}, {"frequency_cm-1": 130, "symmetry": "Au (∥ b)", "relative_intensity": 13, "raman_active": false, "kinetic_energy": "O 63%, Bi 28%", "motion": "bends P₄O₁₃ groups"}, {"frequency_cm-1": 135, "symmetry": "Bu (⊥ b)", "relative_intensity": 4, "raman_active": false, "kinetic_energy": "O 69%, Bi 16%, P 15%", "motion": "bends P₄O₁₃ groups"}, {"frequency_cm-1": 138, "symmetry": "Bg", "relative_intensity": null, "raman_active": true, "kinetic_energy": "O 85%", "motion": "bends P₄O₁₃ groups"}, {"frequency_cm-1": 143, "symmetry": "Au (∥ b)", "relative_intensity": 3, "raman_active": false, "kinetic_energy": "O 51%, Bi 37%"}, {"frequency_cm-1": 146, "symmetry": "Bg", "relative_intensity": null, "raman_active": true, "kinetic_energy": "O 52%, Bi 26%, P 22%"}, {"frequency_cm-1": 148, "symmetry": "Ag", "relative_intensity": null, "raman_active": true, "kinetic_energy": "O 82%", "motion": "bends P₄O₁₃ groups"}, {"frequency_cm-1": 160, "symmetry": "Ag", "relative_intensity": null, "raman_active": true, "kinetic_energy": "O 76%", "motion": "bends P₄O₁₃ groups"}, {"frequency_cm-1": 166, "symmetry": "Au (∥ b)", "relative_intensity": 0, "raman_active": false, "kinetic_energy": "O 64%, Bi 28%", "motion": "bends P₄O₁₃ groups"}, {"frequency_cm-1": 177, "symmetry": "Bu (⊥ b)", "relative_intensity": 4, "raman_active": false, "kinetic_energy": "O 76%, P 17%", "motion": "stretches Bi–O"}, {"frequency_cm-1": 185, "symmetry": "Ag", "relative_intensity": null, "raman_active": true, "kinetic_energy": "O 80%, P 17%", "motion": "bends P₄O₁₃ groups"}, {"frequency_cm-1": 195, "symmetry": "Au (∥ b)", "relative_intensity": 2, "raman_active": false, "kinetic_energy": "O 96%", "motion": "bends P₄O₁₃ groups"}, {"frequency_cm-1": 199, "symmetry": "Bg", "relative_intensity": null, "raman_active": true, "kinetic_energy": "O 82%, P 16%", "motion": "bends P₄O₁₃ groups"}, {"frequency_cm-1": 200, "symmetry": "Bu (⊥ b)", "relative_intensity": 11, "raman_active": false, "kinetic_energy": "O 77%", "motion": "bends P₄O₁₃ groups"}, {"frequency_cm-1": 206, "symmetry": "Au (∥ b)", "relative_intensity": 0, "raman_active": false, "kinetic_energy": "O 79%", "motion": "bends P₄O₁₃ groups"}, {"frequency_cm-1": 220, "symmetry": "Bu (⊥ b)", "relative_intensity": 4, "raman_active": false, "kinetic_energy": "O 81%", "motion": "bends P₄O₁₃ groups"}, {"frequency_cm-1": 231, "symmetry": "Ag", "relative_intensity": null, "raman_active": true, "kinetic_energy": "O 92%", "motion": "bends P₄O₁₃ groups"}, {"frequency_cm-1": 233, "symmetry": "Bg", "relative_intensity": null, "raman_active": true, "kinetic_energy": "O 78%, P 18%", "motion": "stretches Bi–O"}, {"frequency_cm-1": 235, "symmetry": "Ag", "relative_intensity": null, "raman_active": true, "kinetic_energy": "O 80%, P 18%", "motion": "bends P₄O₁₃ groups"}, {"frequency_cm-1": 249, "symmetry": "Au (∥ b)", "relative_intensity": 0, "raman_active": false, "kinetic_energy": "O 77%, P 22%"}, {"frequency_cm-1": 259, "symmetry": "Au (∥ b)", "relative_intensity": 0, "raman_active": false, "kinetic_energy": "O 91%", "motion": "bends P₄O₁₃ groups"}, {"frequency_cm-1": 267, "symmetry": "Bg", "relative_intensity": null, "raman_active": true, "kinetic_energy": "O 73%, P 19%"}, {"frequency_cm-1": 268, "symmetry": "Ag", "relative_intensity": null, "raman_active": true, "kinetic_energy": "O 94%", "motion": "bends P₄O₁₃ groups"}, {"frequency_cm-1": 283, "symmetry": "Bu (⊥ b)", "relative_intensity": 0, "raman_active": false, "kinetic_energy": "O 93%", "motion": "bends P₄O₁₃ groups"}, {"frequency_cm-1": 284, "symmetry": "Bg", "relative_intensity": null, "raman_active": true, "kinetic_energy": "O 92%", "motion": "bends P₄O₁₃ groups"}, {"frequency_cm-1": 308, "symmetry": "Au (∥ b)", "relative_intensity": 0, "raman_active": false, "kinetic_energy": "O 92%", "motion": "bends P₄O₁₃ groups"}, {"frequency_cm-1": 313, "symmetry": "Ag", "relative_intensity": null, "raman_active": true, "kinetic_energy": "O 92%", "motion": "bends P₄O₁₃ groups"}, {"frequency_cm-1": 319, "symmetry": "Bu (⊥ b)", "relative_intensity": 0, "raman_active": false, "kinetic_energy": "O 86%", "motion": "bends P₄O₁₃ groups"}, {"frequency_cm-1": 320, "symmetry": "Bg", "relative_intensity": null, "raman_active": true, "kinetic_energy": "O 86%", "motion": "bends P₄O₁₃ groups"}, {"frequency_cm-1": 327, "symmetry": "Ag", "relative_intensity": null, "raman_active": true, "kinetic_energy": "O 90%", "motion": "bends P₄O₁₃ groups"}, {"frequency_cm-1": 336, "symmetry": "Au (∥ b)", "relative_intensity": 0, "raman_active": false, "kinetic_energy": "O 87%", "motion": "bends P₄O₁₃ groups"}, {"frequency_cm-1": 364, "symmetry": "Bg", "relative_intensity": null, "raman_active": true, "kinetic_energy": "O 91%", "motion": "bends P₄O₁₃ groups"}, {"frequency_cm-1": 367, "symmetry": "Bu (⊥ b)", "relative_intensity": 0, "raman_active": false, "kinetic_energy": "O 91%", "motion": "bends P₄O₁₃ groups"}, {"frequency_cm-1": 369, "symmetry": "Ag", "relative_intensity": null, "raman_active": true, "kinetic_energy": "O 95%", "motion": "bends P₄O₁₃ groups"}, {"frequency_cm-1": 370, "symmetry": "Au (∥ b)", "relative_intensity": 0, "raman_active": false, "kinetic_energy": "O 95%", "motion": "bends P₄O₁₃ groups"}, {"frequency_cm-1": 402, "symmetry": "Bu (⊥ b)", "relative_intensity": 2, "raman_active": false, "kinetic_energy": "O 90%", "motion": "bends P₄O₁₃ groups"}, {"frequency_cm-1": 404, "symmetry": "Bg", "relative_intensity": null, "raman_active": true, "kinetic_energy": "O 90%", "motion": "bends P₄O₁₃ groups"}, {"frequency_cm-1": 427, "symmetry": "Ag", "relative_intensity": null, "raman_active": true, "kinetic_energy": "O 91%", "motion": "bends P₄O₁₃ groups"}, {"frequency_cm-1": 432, "symmetry": "Au (∥ b)", "relative_intensity": 0, "raman_active": false, "kinetic_energy": "O 90%", "motion": "bends P₄O₁₃ groups"}, {"frequency_cm-1": 435, "symmetry": "Bg", "relative_intensity": null, "raman_active": true, "kinetic_energy": "O 94%", "motion": "bends P₄O₁₃ groups"}, {"frequency_cm-1": 442, "symmetry": "Bu (⊥ b)", "relative_intensity": 4, "raman_active": false, "kinetic_energy": "O 88%", "motion": "bends P₄O₁₃ groups"}, {"frequency_cm-1": 449, "symmetry": "Ag", "relative_intensity": null, "raman_active": true, "kinetic_energy": "O 76%, P 23%", "motion": "bends P₄O₁₃ groups"}, {"frequency_cm-1": 452, "symmetry": "Au (∥ b)", "relative_intensity": 0, "raman_active": false, "kinetic_energy": "O 77%, P 23%", "motion": "bends P₄O₁₃ groups"}, {"frequency_cm-1": 463, "symmetry": "Bu (⊥ b)", "relative_intensity": 16, "raman_active": false, "kinetic_energy": "O 72%, P 28%", "motion": "bends P₄O₁₃ groups"}, {"frequency_cm-1": 473, "symmetry": "Bg", "relative_intensity": null, "raman_active": true, "kinetic_energy": "O 69%, P 30%", "motion": "bends P₄O₁₃ groups"}, {"frequency_cm-1": 485, "symmetry": "Ag", "relative_intensity": null, "raman_active": true, "kinetic_energy": "O 68%, P 31%", "motion": "bends P₄O₁₃ groups"}, {"frequency_cm-1": 487, "symmetry": "Au (∥ b)", "relative_intensity": 2, "raman_active": false, "kinetic_energy": "O 66%, P 33%", "motion": "bends P₄O₁₃ groups"}, {"frequency_cm-1": 501, "symmetry": "Bu (⊥ b)", "relative_intensity": 6, "raman_active": false, "kinetic_energy": "O 65%, P 34%", "motion": "bends P₄O₁₃ groups"}, {"frequency_cm-1": 504, "symmetry": "Bu (⊥ b)", "relative_intensity": 16, "raman_active": false, "kinetic_energy": "O 69%, P 31%", "motion": "bends P₄O₁₃ groups"}, {"frequency_cm-1": 504, "symmetry": "Bg", "relative_intensity": null, "raman_active": true, "kinetic_energy": "O 64%, P 36%", "motion": "bends P₄O₁₃ groups"}, {"frequency_cm-1": 510, "symmetry": "Bg", "relative_intensity": null, "raman_active": true, "kinetic_energy": "O 67%, P 33%", "motion": "bends P₄O₁₃ groups"}, {"frequency_cm-1": 522, "symmetry": "Au (∥ b)", "relative_intensity": 0, "raman_active": false, "kinetic_energy": "O 77%, P 23%", "motion": "bends P₄O₁₃ groups"}, {"frequency_cm-1": 527, "symmetry": "Ag", "relative_intensity": null, "raman_active": true, "kinetic_energy": "O 74%, P 25%", "motion": "bends P₄O₁₃ groups"}, {"frequency_cm-1": 552, "symmetry": "Bg", "relative_intensity": null, "raman_active": true, "kinetic_energy": "O 75%, P 25%", "motion": "bends P₄O₁₃ groups"}, {"frequency_cm-1": 562, "symmetry": "Ag", "relative_intensity": null, "raman_active": true, "kinetic_energy": "O 72%, P 28%", "motion": "bends P₄O₁₃ groups"}, {"frequency_cm-1": 562, "symmetry": "Bu (⊥ b)", "relative_intensity": 7, "raman_active": false, "kinetic_energy": "O 67%, P 32%", "motion": "bends P₄O₁₃ groups"}, {"frequency_cm-1": 567, "symmetry": "Au (∥ b)", "relative_intensity": 1, "raman_active": false, "kinetic_energy": "O 76%, P 23%", "motion": "bends P₄O₁₃ groups"}, {"frequency_cm-1": 578, "symmetry": "Ag", "relative_intensity": null, "raman_active": true, "kinetic_energy": "O 72%, P 28%", "motion": "bends P₄O₁₃ groups"}, {"frequency_cm-1": 579, "symmetry": "Au (∥ b)", "relative_intensity": 0, "raman_active": false, "kinetic_energy": "O 71%, P 28%", "motion": "bends P₄O₁₃ groups"}, {"frequency_cm-1": 580, "symmetry": "Bg", "relative_intensity": null, "raman_active": true, "kinetic_energy": "O 78%, P 21%", "motion": "bends P₄O₁₃ groups"}, {"frequency_cm-1": 580, "symmetry": "Bu (⊥ b)", "relative_intensity": 0, "raman_active": false, "kinetic_energy": "O 79%, P 20%", "motion": "bends P₄O₁₃ groups"}, {"frequency_cm-1": 668, "symmetry": "Ag", "relative_intensity": null, "raman_active": true, "kinetic_energy": "P 52%, O 48%", "motion": "stretches P–O symmetrically"}, {"frequency_cm-1": 671, "symmetry": "Au (∥ b)", "relative_intensity": 0, "raman_active": false, "kinetic_energy": "P 50%, O 50%", "motion": "stretches P–O symmetrically"}, {"frequency_cm-1": 731, "symmetry": "Bu (⊥ b)", "relative_intensity": 2, "raman_active": false, "kinetic_energy": "P 58%, O 42%", "motion": "stretches P–O"}, {"frequency_cm-1": 733, "symmetry": "Bg", "relative_intensity": null, "raman_active": true, "kinetic_energy": "P 59%, O 41%", "motion": "stretches P–O"}, {"frequency_cm-1": 781, "symmetry": "Au (∥ b)", "relative_intensity": 5, "raman_active": false, "kinetic_energy": "P 64%, O 36%", "motion": "stretches P–O"}, {"frequency_cm-1": 787, "symmetry": "Ag", "relative_intensity": null, "raman_active": true, "kinetic_energy": "P 64%, O 36%", "motion": "stretches P–O"}, {"frequency_cm-1": 940, "symmetry": "Bu (⊥ b)", "relative_intensity": 39, "raman_active": false, "kinetic_energy": "O 85%", "motion": "stretches P–O antisymmetrically"}, {"frequency_cm-1": 946, "symmetry": "Bg", "relative_intensity": null, "raman_active": true, "kinetic_energy": "O 85%, P 15%", "motion": "stretches P–O antisymmetrically"}, {"frequency_cm-1": 984, "symmetry": "Au (∥ b)", "relative_intensity": 3, "raman_active": false, "kinetic_energy": "O 79%, P 21%", "motion": "stretches P–O"}, {"frequency_cm-1": 992, "symmetry": "Ag", "relative_intensity": null, "raman_active": true, "kinetic_energy": "O 77%, P 23%", "motion": "stretches P–O"}, {"frequency_cm-1": 1007, "symmetry": "Bu (⊥ b)", "relative_intensity": 44, "raman_active": false, "kinetic_energy": "O 78%, P 22%", "motion": "stretches P–O"}, {"frequency_cm-1": 1027, "symmetry": "Bg", "relative_intensity": null, "raman_active": true, "kinetic_energy": "O 76%, P 24%", "motion": "stretches P–O"}, {"frequency_cm-1": 1049, "symmetry": "Au (∥ b)", "relative_intensity": 69, "raman_active": false, "kinetic_energy": "O 61%, P 39%", "motion": "stretches P–O antisymmetrically"}, {"frequency_cm-1": 1052, "symmetry": "Bu (⊥ b)", "relative_intensity": 4, "raman_active": false, "kinetic_energy": "O 64%, P 36%", "motion": "stretches P–O antisymmetrically"}, {"frequency_cm-1": 1057, "symmetry": "Bg", "relative_intensity": null, "raman_active": true, "kinetic_energy": "O 82%, P 18%", "motion": "stretches P–O"}, {"frequency_cm-1": 1058, "symmetry": "Ag", "relative_intensity": null, "raman_active": true, "kinetic_energy": "O 69%, P 31%", "motion": "stretches P–O antisymmetrically"}, {"frequency_cm-1": 1065, "symmetry": "Bu (⊥ b)", "relative_intensity": 9, "raman_active": false, "kinetic_energy": "O 89%", "motion": "stretches P–O"}, {"frequency_cm-1": 1070, "symmetry": "Bg", "relative_intensity": null, "raman_active": true, "kinetic_energy": "O 71%, P 29%", "motion": "stretches P–O antisymmetrically"}, {"frequency_cm-1": 1070, "symmetry": "Au (∥ b)", "relative_intensity": 2, "raman_active": false, "kinetic_energy": "O 88%", "motion": "stretches P–O"}, {"frequency_cm-1": 1071, "symmetry": "Ag", "relative_intensity": null, "raman_active": true, "kinetic_energy": "O 81%, P 19%", "motion": "stretches P–O"}, {"frequency_cm-1": 1087, "symmetry": "Bu (⊥ b)", "relative_intensity": 10, "raman_active": false, "kinetic_energy": "O 78%, P 22%", "motion": "stretches P–O"}, {"frequency_cm-1": 1090, "symmetry": "Bg", "relative_intensity": null, "raman_active": true, "kinetic_energy": "O 80%, P 20%", "motion": "stretches P–O"}, {"frequency_cm-1": 1119, "symmetry": "Ag", "relative_intensity": null, "raman_active": true, "kinetic_energy": "O 63%, P 37%", "motion": "stretches P–O antisymmetrically"}, {"frequency_cm-1": 1128, "symmetry": "Au (∥ b)", "relative_intensity": 0, "raman_active": false, "kinetic_energy": "O 65%, P 35%", "motion": "stretches P–O"}, {"frequency_cm-1": 1134, "symmetry": "Au (∥ b)", "relative_intensity": 0, "raman_active": false, "kinetic_energy": "O 66%, P 34%", "motion": "stretches P–O"}, {"frequency_cm-1": 1137, "symmetry": "Ag", "relative_intensity": null, "raman_active": true, "kinetic_energy": "O 70%, P 30%", "motion": "stretches P–O"}, {"frequency_cm-1": 1137, "symmetry": "Bu (⊥ b)", "relative_intensity": 100, "raman_active": false, "kinetic_energy": "O 58%, P 42%", "motion": "stretches P–O antisymmetrically"}, {"frequency_cm-1": 1180, "symmetry": "Bg", "relative_intensity": null, "raman_active": true, "kinetic_energy": "O 55%, P 45%", "motion": "stretches P–O antisymmetrically"}, {"frequency_cm-1": 1185, "symmetry": "Ag", "relative_intensity": null, "raman_active": true, "kinetic_energy": "O 54%, P 46%", "motion": "stretches P–O antisymmetrically"}, {"frequency_cm-1": 1195, "symmetry": "Bu (⊥ b)", "relative_intensity": 20, "raman_active": false, "kinetic_energy": "O 55%, P 45%", "motion": "stretches P–O antisymmetrically"}, {"frequency_cm-1": 1201, "symmetry": "Au (∥ b)", "relative_intensity": 29, "raman_active": false, "kinetic_energy": "O 54%, P 46%", "motion": "stretches P–O antisymmetrically"}, {"frequency_cm-1": 1262, "symmetry": "Bg", "relative_intensity": null, "raman_active": true, "kinetic_energy": "O 59%, P 41%", "motion": "stretches P–O antisymmetrically"}]}, "ground_state": {"method": "r²SCAN", "program": "dft", "energy_above_hull_meV_per_atom": 0, "magnetic_order": "none"}, "notes_on_the_results": {"notes": ["The Born charges, as means over directions and each element's atoms, are 4.75 for Bi, 3.91 for P and −1.93 for O. A line's dipole needn't follow from the mean Born charges, since their principal values run from 3.24 to 4.70 for P and from −3.90 to −0.85 for O.", "The remaining notes are on the crystal's structure and ground state.", "Without spin–orbit coupling, a wide gap in r²SCAN of an oxide of Bi is typically within about 10% of the measured edge of absorption."]}, "run_times": {"this_property": ["r²SCAN DFPT Γ-point phonons, permittivity and Born charges with their ground state (38 atoms, 24 k-points, further k-points of its own for the field's response): 2.4 min on 16 vCPUs (AMD EPYC)."]}}